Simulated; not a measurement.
{"formula": "AuSi", "space_group": "Cmcm", "property": "plasma frequency and Fermi velocity", "method": {"name": "r²SCAN", "program": "The DFT code and BoltzTraP2 26.3.1", "known_error": "In our tests on 28 metals, its plasma frequencies missed the measured ones by 13% in the median and were mostly too high, most of all in the magnets Fe and FeSn, at 1.7 and 2.6 times the measured."}, "notes": ["BoltzTraP2 interpolated the bands from 510 irreducible k-points. The sums over the Fermi surface are at 300 K, without spin–orbit coupling. The plasma frequency is Drude's, unscreened. All electrons are taken to have one mean free path λ, which isn't calculated. Correlations that make electrons heavier are left out."], "caution": "Some of these results are doubtful; see the notes after them.", "structure": {"cell": {"a": 8.036, "b": 9.312, "c": 4.705}, "sites": [["Au", "8g", 0.2146, 0.1708, 0.25], ["Si", "8g", 0.1484, 0.9133, 0.25]], "relaxed_in": "r²SCAN", "starting_structure": "a calculated one from the Open Quantum Materials Database"}, "values": {"plasma_frequency_eV": 1.27, "rms_fermi_velocity_1e5_m_per_s": 5.85, "resistivity_times_mean_free_path_1e-16_ohm_m2": 184, "lowest_plasma_frequency_eV": 0.86, "highest_plasma_frequency_eV": 1.48, "resistivity_times_mean_free_path_along_best_axis_1e-16_ohm_m2": 136, "resistivity_times_mean_free_path_along_worst_axis_1e-16_ohm_m2": 347}, "ground_state": {"method": "r²SCAN", "program": "dft", "energy_above_hull_meV_per_atom": 1, "magnetic_order": "none"}, "notes_on_the_results": {"notes": ["The plasma frequency is 1.48 eV along c, 1.38 along b and 0.86 along a, with a root mean square of 1.27. On their own k-mesh, these sums have 0.039 states per eV and atom at the Fermi level.", "The resistivity times λ is 136 × 10⁻¹⁶ Ω m² along c, 165 along b and 347 along a, with a harmonic mean of 184.", "In this method it has few carriers, whose number rests on a slight overlap of the bands, so these figures are only rough."]}, "run_times": {"this_property": ["r²SCAN single point with band energies, 4 runs (8 atoms, 250 k-points): from 10 s (bands at 84 k-points) to 30 s (bands at 320 k-points) on 4 vCPUs, summing to 97 s.", "r²SCAN single point with band energies (8 atoms, 250 k-points, bands at 320 k-points): 6 s on 16 vCPUs (AMD EPYC).", "BoltzTraP2, band interpolation and Boltzmann transport, 3 runs (8 atoms, 3 bands): from 2 s (84 irreducible k-points) to 3 s (510 irreducible k-points) on 4 vCPUs (AMD EPYC), summing to 7 s.", "Together these used 8.5 vCPU-minutes."]}}